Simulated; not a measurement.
{"material": "amorphous Hf₀.₉B₀.₁O₁.₉₅ on Si", "family": "amorphous insulators on silicon, germanium and other cubic channels", "design": {"channel": "Si", "host": "Hf", "guest": "B", "share": 0.1, "nitrogen": 0}, "what": "one periodic stack of amorphous Hf₀.₉B₀.₁O₁.₉₅ and Si(001), with two interfaces", "formula": "Hf34B4O90Si88", "method": "A stack is periodic, with two abrupt interfaces on Si(001), and has no native oxide, interlayer, hydrogen or fixed charge. The insulator has just enough extra anions to take the electrons of the faces' cut bonds. The insulator was melted and quenched between the faces by the learned potential PET-MAD, with every mass set to 25 u, under restraints that keep the channel whole, its back bonds free of anions, the anions apart and the film unpolarised. Then r²SCAN relaxed it for up to about eight steps at one k-point, with the channel's inner planes held, and lined up the two sides by the potentials at their atoms. The insulator's edges are medians over 6 cells of the glass alone, which PET-MAD quenched and r²SCAN relaxed. They are from PBE0 with 1/ε∞ of exact exchange, in one snapshot of PET-MAD's zero-point and 300 K vibrations. The channel's edges are HSE06's at r²SCAN's lattice, with the valence edge raised as spin–orbit coupling raises r²SCAN's. The code is our DFT code, but for the channel's lattice and spin–orbit shift and the glass's ε∞, which are VASP's.", "check_against_measurements": {"summary": "This method failed its check, against internal photoemission from one group on 12 channels and photoemission from seven groups on silicon. Between channels, a change in the insulator's conduction edge over the channel's valence edge was 0.68 eV off (root mean square), where 0.5 was allowed and predicting no change gives 0.70. A change of insulator was 0.69 eV off for electrons, against 0.64, and 0.87 for holes, against 0.92. Without silica, both were about twice as far off as predicting no change. Against internal photoemission, the conduction edges of insulators other than silica lay 0.5 eV too low on silicon, on average, and 0.5 eV too high on germanium. Barriers for holes were 0.7 eV too high on average, and Al₂O₃'s and HfO₂'s on silicon 0.9 to 2.3 eV too high. Nine of the alloy channels weren't compared, SiGe among them. The channel's gap, which the barrier for electrons subtracts, is unchecked, as are the density, the permittivity and the bonds.", "properties": {}}, "caveats": ["The potential feels no long-range field, and it sets where the ions near the interface end up, and so the interface's dipole. Melting eight pairs again in r²SCAN moved their mean barriers by up to 0.7 eV, and the standard errors leave that out.", "A stack has a gap if r²SCAN gives it over 0.3 eV at its one k-point. The others are averaged in, and the mean is unsound if they are the majority.", "By our own rule, a cell is partly crystallised if its cations' strongest Bragg peak is over half a perfect crystal's. Glassy ones have 0.15 to 0.4 of it, and some lie between.", "The hybrid's gaps of these glasses can miss those of real films by about 2 eV either way. Silica's is 9.9 eV against a measured 8.9 (Afanas'ev and Stesmans, 2000)."], "against_photoemission": "This very pair wasn't compared. In the check's HfO₂ on Si, the insulator's conduction edge over the channel's valence edge is 0.65 eV below the median of 3 series of measurements (whose values span 0.1 eV), and the barrier for holes is 1.12 eV above the median of 6 series of measurements (whose values span 0.6 eV). In the check's Hf₀.₉Si₀.₁O₂ on Si, the insulator's conduction edge over the channel's valence edge is 0.25 eV below one group's measured value, and the barrier for holes is 0.63 eV above one group's measured value. This design may miss by another amount.", "this_stack": {"electron_barrier_ev": 1.339, "hole_barrier_ev": 3.813, "r2scan_gap_at_one_k_point_ev": 1.263}, "mean_of_all_stacks": {"electron_barrier_ev": 1.274, "hole_barrier_ev": 3.879, "percent_with_a_gap": 100.0}, "partly_crystallised": false, "strongest_bragg_peak_of_the_cations": 0.242, "mean_atom_of_the_channel_faces": {"bonds_to_insulator_anions": 2.062, "bonds_to_insulator_cations": 0.0, "bonds_along_the_face": 0.0, "share_with_under_four_bonds": 0.0}, "largest_force_left_ev_angstrom": 0.171, "quench_ps": 13.8, "structure_from_learned_potential": {"lattice_angstrom": [[10.88, 0.0, 0.0], [0.0, 10.88, 0.0], [0.0, 0.0, 30.659]], "sites_fractional": [["Si", 0.0604, 0.0502, 0.4483], ["Si", 0.2632, 0.2524, 0.4324], ["Si", 0.0024, 0.4877, 0.4424], ["Si", 0.2723, 0.7725, 0.4441], ["Si", 0.4982, 0.9737, 0.4496], ["Si", 0.7194, 0.2043, 0.4418], ["Si", 0.4618, 0.4561, 0.4487], ["Si", 0.7715, 0.7375, 0.4449], ["Si", 0.1288, 0.3772, 0.3944], ["Si", 0.39, 0.1102, 0.399], ["Si", 0.1273, 0.8808, 0.4017], ["Si", 0.3741, 0.6159, 0.404], ["Si", 0.6176, 0.3644, 0.4029], ["Si", 0.8868, 0.1217, 0.4035], ["Si", 0.6375, 0.868, 0.4031], ["Si", 0.8766, 0.6099, 0.3966], ["Si", 0.9981, 0.2493, 0.3548], ["Si", 0.2519, 0.9989, 0.3549], ["Si", 0.9996, 0.7505, 0.3566], ["Si", 0.2528, 0.505, 0.3539], ["Si", 0.4997, 0.2461, 0.3545], ["Si", 0.7549, 0.9983, 0.3573], ["Si", 0.504, 0.7459, 0.3585], ["Si", 0.7423, 0.4921, 0.3556], ["Si", 0.125, 0.125, 0.3105], ["Si", 0.375, 0.375, 0.3105], ["Si", 0.125, 0.625, 0.3105], ["Si", 0.375, 0.875, 0.3105], ["Si", 0.625, 0.125, 0.3105], ["Si", 0.875, 0.375, 0.3105], ["Si", 0.625, 0.625, 0.3105], ["Si", 0.875, 0.875, 0.3105], ["Si", 0.0, 0.0, 0.2661], ["Si", 0.25, 0.25, 0.2661], ["Si", 0.0, 0.5, 0.2661], ["Si", 0.25, 0.75, 0.2661], ["Si", 0.5, 0.0, 0.2661], ["Si", 0.75, 0.25, 0.2661], ["Si", 0.5, 0.5, 0.2661], ["Si", 0.75, 0.75, 0.2661], ["Si", 0.125, 0.375, 0.2218], ["Si", 0.375, 0.125, 0.2218], ["Si", 0.125, 0.875, 0.2218], ["Si", 0.375, 0.625, 0.2218], ["Si", 0.625, 0.375, 0.2218], ["Si", 0.875, 0.125, 0.2218], ["Si", 0.625, 0.875, 0.2218], ["Si", 0.875, 0.625, 0.2218], ["Si", 0.0, 0.25, 0.1774], ["Si", 0.25, 0.0, 0.1774], ["Si", 0.0, 0.75, 0.1774], ["Si", 0.25, 0.5, 0.1774], ["Si", 0.5, 0.25, 0.1774], ["Si", 0.75, 0.0, 0.1774], ["Si", 0.5, 0.75, 0.1774], ["Si", 0.75, 0.5, 0.1774], ["Si", 0.125, 0.125, 0.1331], ["Si", 0.375, 0.375, 0.1331], ["Si", 0.125, 0.625, 0.1331], ["Si", 0.375, 0.875, 0.1331], ["Si", 0.625, 0.125, 0.1331], ["Si", 0.875, 0.375, 0.1331], ["Si", 0.625, 0.625, 0.1331], ["Si", 0.875, 0.875, 0.1331], ["Si", 0.0025, 0.0013, 0.089], ["Si", 0.2537, 0.2473, 0.0896], ["Si", 0.0005, 0.5009, 0.0879], ["Si", 0.2491, 0.7507, 0.086], ["Si", 0.4965, 0.0033, 0.0886], ["Si", 0.7436, 0.2547, 0.0868], ["Si", 0.4978, 0.4991, 0.085], ["Si", 0.7577, 0.7415, 0.0915], ["Si", 0.1319, 0.3758, 0.0471], ["Si", 0.3708, 0.1244, 0.0416], ["Si", 0.1261, 0.8808, 0.0417], ["Si", 0.3724, 0.6284, 0.0391], ["Si", 0.6185, 0.3696, 0.0366], ["Si", 0.8765, 0.1299, 0.0468], ["Si", 0.6305, 0.8701, 0.0534], ["Si", 0.8765, 0.6237, 0.0422], ["Si", 0.0192, 0.2389, 0.0042], ["Si", 0.2239, 0.029, 0.9945], ["Si", 0.9746, 0.7803, 0.0004], ["Si", 0.2625, 0.4782, 0.9969], ["Si", 0.463, 0.2618, 0.9912], ["Si", 0.768, 0.9768, 0.0106], ["Si", 0.5317, 0.7422, 0.0044], ["Si", 0.7272, 0.5253, 0.9973], ["O", 0.6408, 0.6687, 0.7604], ["Hf", 0.7011, 0.693, 0.8261], ["O", 0.9806, 0.7329, 0.7532], ["Hf", 0.635, 0.6154, 0.5349], ["Hf", 0.5543, 0.1835, 0.7076], ["B", 0.891, 0.8327, 0.6558], ["Hf", 0.9944, 0.3138, 0.6301], ["O", 0.9593, 0.9219, 0.6796], ["O", 0.4853, 0.2145, 0.5346], ["O", 0.6708, 0.6673, 0.4748], ["Hf", 0.4332, 0.3782, 0.5511], ["O", 0.6316, 0.8684, 0.805], ["O", 0.6519, 0.2326, 0.6448], ["O", 0.451, 0.4443, 0.7871], ["O", 0.5753, 0.4816, 0.5768], ["Hf", 0.3289, 0.5695, 0.8075], ["Hf", 0.7956, 0.0317, 0.6877], ["Hf", 0.6036, 0.8472, 0.7387], ["O", 0.566, 0.4151, 0.8716], ["O", 0.2729, 0.0093, 0.9447], ["O", 0.0895, 0.5474, 0.8763], ["O", 0.354, 0.4846, 0.8655], ["O", 0.7289, 0.2401, 0.9149], ["Hf", 0.0873, 0.7939, 0.7074], ["O", 0.1611, 0.6281, 0.7003], ["O", 0.887, 0.7159, 0.8335], ["O", 0.4953, 0.3545, 0.6977], ["O", 0.93, 0.9897, 0.8115], ["O", 0.6661, 0.9798, 0.5741], ["O", 0.9405, 0.4435, 0.7727], ["Hf", 0.3515, 0.8552, 0.5492], ["O", 0.7679, 0.5215, 0.8386], ["O", 0.8657, 0.8793, 0.9889], ["B", 0.4401, 0.3953, 0.8701], ["Hf", 0.8512, 0.3494, 0.5309], ["O", 0.8043, 0.4264, 0.6189], ["O", 0.7153, 0.4672, 0.6962], ["O", 0.1531, 0.5389, 0.7916], ["O", 0.9301, 0.3923, 0.4741], ["O", 0.0248, 0.6233, 0.5587], ["O", 0.4768, 0.1906, 0.9434], ["Hf", 0.3125, 0.3183, 0.6637], ["Hf", 0.5542, 0.5114, 0.7348], ["O", 0.9833, 0.3177, 0.9609], ["Hf", 0.6123, 0.8401, 0.6069], ["O", 0.7724, 0.871, 0.6489], ["O", 0.6663, 0.3883, 0.7714], ["O", 0.3553, 0.3484, 0.4612], ["Hf", 0.1515, 0.6933, 0.9096], ["O", 0.2656, 0.4457, 0.551], ["B", 0.1066, 0.9611, 0.5345], ["O", 0.1831, 0.5131, 0.9522], ["O", 0.9312, 0.3852, 0.8727], ["O", 0.1941, 0.2474, 0.8997], ["O", 0.1623, 0.2553, 0.6373], ["O", 0.1609, 0.161, 0.456], ["O", 0.4171, 0.2707, 0.859], ["O", 0.7634, 0.9396, 0.743], ["O", 0.727, 0.6944, 0.5914], ["Hf", 0.6084, 0.422, 0.6385], ["O", 0.5128, 0.8256, 0.9613], ["O", 0.4327, 0.9212, 0.7444], ["O", 0.4938, 0.9715, 0.5053], ["Hf", 0.3286, 0.1209, 0.8955], ["O", 0.2894, 0.5092, 0.6436], ["O", 0.4302, 0.9275, 0.607], ["O", 0.5983, 0.7019, 0.8764], ["Hf", 0.8821, 0.5857, 0.6009], ["O", 0.7476, 0.2326, 0.494], ["Hf", 0.4014, 0.9516, 0.6709], ["Hf", 0.0876, 0.3817, 0.9139], ["Hf", 0.0154, 0.8348, 0.8079], ["Hf", 0.8156, 0.3595, 0.7326], ["O", 0.2342, 0.3695, 0.7206], ["O", 0.3861, 0.8661, 0.4471], ["O", 0.753, 0.1854, 0.7234], ["O", 0.0755, 0.594, 0.4685], ["O", 0.7369, 0.9753, 0.879], ["O", 0.3645, 0.3745, 0.9809], ["Hf", 0.6366, 0.0881, 0.9167], ["Hf", 0.3549, 0.6565, 0.6773], ["O", 0.6831, 0.0365, 0.9735], ["O", 0.2793, 0.7196, 0.5868], ["O", 0.8559, 0.161, 0.6377], ["O", 0.3223, 0.7283, 0.916], ["O", 0.1638, 0.8782, 0.7633], ["O", 0.8043, 0.526, 0.5399], ["Hf", 0.7525, 0.0134, 0.8182], ["O", 0.6234, 0.0923, 0.4577], ["O", 0.8821, 0.7852, 0.4774], ["O", 0.4841, 0.9966, 0.889], ["O", 0.3868, 0.137, 0.6795], ["O", 0.6232, 0.6309, 0.9896], ["O", 0.0331, 0.741, 0.9539], ["O", 0.7378, 0.2202, 0.573], ["O", 0.2289, 0.7672, 0.4969], ["Hf", 0.188, 0.561, 0.5897], ["O", 0.0486, 0.8681, 0.5555], ["O", 0.0394, 0.4949, 0.6261], ["O", 0.5135, 0.7968, 0.6741], ["O", 0.1137, 0.1303, 0.9888], ["O", 0.6959, 0.1835, 0.8274], ["O", 0.2262, 0.9887, 0.5429], ["O", 0.2899, 0.0303, 0.8395], ["Hf", 0.7475, 0.4037, 0.8942], ["O", 0.52, 0.5666, 0.6685], ["Hf", 0.6219, 0.1051, 0.5283], ["Hf", 0.0988, 0.4756, 0.7309], ["Hf", 0.9556, 0.5296, 0.8303], ["O", 0.2619, 0.8344, 0.6779], ["O", 0.6029, 0.0082, 0.6852], ["Hf", 0.5546, 0.2859, 0.8103], ["O", 0.5038, 0.1629, 0.7676], ["O", 0.7713, 0.4942, 0.9477], ["O", 0.9887, 0.3014, 0.5656], ["O", 0.3752, 0.7466, 0.8229], ["O", 0.4414, 0.3348, 0.6154], ["O", 0.0389, 0.0031, 0.4981], ["O", 0.9737, 0.3594, 0.6971], ["B", 0.7482, 0.2047, 0.6169], ["Hf", 0.0354, 0.7376, 0.5081], ["O", 0.13, 0.7964, 0.8554], ["Hf", 0.3192, 0.9029, 0.7972], ["Hf", 0.4719, 0.8125, 0.9003], ["O", 0.5068, 0.4926, 0.499], ["O", 0.9443, 0.7234, 0.6493], ["O", 0.5221, 0.754, 0.5556], ["O", 0.3904, 0.6231, 0.7394]]}, "structure_after_r2scan": {"lattice_angstrom": [[10.88, 0.0, 0.0], [0.0, 10.88, 0.0], [0.0, 0.0, 30.659]], "sites_fractional": [["Si", 0.0597, 0.046, 0.445], ["Si", 0.2556, 0.2538, 0.4333], ["Si", 0.0042, 0.5052, 0.4412], ["Si", 0.2734, 0.7746, 0.4465], ["Si", 0.5011, 0.989, 0.4475], ["Si", 0.7223, 0.2119, 0.439], ["Si", 0.457, 0.4563, 0.4476], ["Si", 0.7618, 0.7423, 0.4441], ["Si", 0.1273, 0.3836, 0.3957], ["Si", 0.3839, 0.1155, 0.3989], ["Si", 0.1318, 0.8801, 0.4007], ["Si", 0.3731, 0.6193, 0.4046], ["Si", 0.6157, 0.3689, 0.4021], ["Si", 0.8873, 0.1231, 0.4023], ["Si", 0.6337, 0.873, 0.4025], ["Si", 0.8723, 0.6174, 0.3967], ["Si", 0.0003, 0.2527, 0.3548], ["Si", 0.2535, 0.9999, 0.3539], ["Si", 0.0001, 0.7512, 0.356], ["Si", 0.2534, 0.5063, 0.3539], ["Si", 0.4993, 0.2466, 0.3542], ["Si", 0.7542, 0.9997, 0.3565], ["Si", 0.503, 0.7476, 0.3582], ["Si", 0.7431, 0.4945, 0.3552], ["Si", 0.125, 0.125, 0.3105], ["Si", 0.375, 0.375, 0.3105], ["Si", 0.125, 0.625, 0.3105], ["Si", 0.375, 0.875, 0.3105], ["Si", 0.625, 0.125, 0.3105], ["Si", 0.875, 0.375, 0.3105], ["Si", 0.625, 0.625, 0.3105], ["Si", 0.875, 0.875, 0.3105], ["Si", 0.0, 0.0, 0.2661], ["Si", 0.25, 0.25, 0.2661], ["Si", 0.0, 0.5, 0.2661], ["Si", 0.25, 0.75, 0.2661], ["Si", 0.5, 0.0, 0.2661], ["Si", 0.75, 0.25, 0.2661], ["Si", 0.5, 0.5, 0.2661], ["Si", 0.75, 0.75, 0.2661], ["Si", 0.125, 0.375, 0.2218], ["Si", 0.375, 0.125, 0.2218], ["Si", 0.125, 0.875, 0.2218], ["Si", 0.375, 0.625, 0.2218], ["Si", 0.625, 0.375, 0.2218], ["Si", 0.875, 0.125, 0.2218], ["Si", 0.625, 0.875, 0.2218], ["Si", 0.875, 0.625, 0.2218], ["Si", 0.0, 0.25, 0.1774], ["Si", 0.25, 0.0, 0.1774], ["Si", 0.0, 0.75, 0.1774], ["Si", 0.25, 0.5, 0.1774], ["Si", 0.5, 0.25, 0.1774], ["Si", 0.75, 0.0, 0.1774], ["Si", 0.5, 0.75, 0.1774], ["Si", 0.75, 0.5, 0.1774], ["Si", 0.125, 0.125, 0.1331], ["Si", 0.375, 0.375, 0.1331], ["Si", 0.125, 0.625, 0.1331], ["Si", 0.375, 0.875, 0.1331], ["Si", 0.625, 0.125, 0.1331], ["Si", 0.875, 0.375, 0.1331], ["Si", 0.625, 0.625, 0.1331], ["Si", 0.875, 0.875, 0.1331], ["Si", 0.0016, 0.0022, 0.089], ["Si", 0.252, 0.2489, 0.0896], ["Si", 0.9986, 0.5027, 0.0883], ["Si", 0.2477, 0.7522, 0.0862], ["Si", 0.4955, 0.0042, 0.0887], ["Si", 0.7423, 0.2554, 0.0872], ["Si", 0.496, 0.5002, 0.0849], ["Si", 0.7547, 0.744, 0.0911], ["Si", 0.1284, 0.3776, 0.0474], ["Si", 0.3696, 0.1256, 0.0415], ["Si", 0.1251, 0.8819, 0.0413], ["Si", 0.3685, 0.6299, 0.0387], ["Si", 0.6169, 0.3705, 0.0365], ["Si", 0.8736, 0.1304, 0.0471], ["Si", 0.6268, 0.8721, 0.0521], ["Si", 0.8748, 0.625, 0.0421], ["Si", 0.0157, 0.2404, 0.0054], ["Si", 0.2212, 0.0333, 0.995], ["Si", 0.9719, 0.7819, 0.001], ["Si", 0.2568, 0.4792, 0.997], ["Si", 0.4585, 0.266, 0.9921], ["Si", 0.7662, 0.9786, 0.0102], ["Si", 0.528, 0.743, 0.0035], ["Si", 0.7244, 0.5271, 0.9982], ["O", 0.6231, 0.6799, 0.7578], ["Hf", 0.6876, 0.7007, 0.8229], ["O", 0.9664, 0.7541, 0.7494], ["Hf", 0.6221, 0.6243, 0.5321], ["Hf", 0.5358, 0.1967, 0.7061], ["B", 0.8737, 0.8476, 0.6539], ["Hf", 0.9794, 0.3274, 0.6294], ["O", 0.9419, 0.9383, 0.6767], ["O", 0.4856, 0.2287, 0.5338], ["O", 0.6549, 0.671, 0.4713], ["Hf", 0.4185, 0.3891, 0.5499], ["O", 0.6251, 0.8778, 0.8021], ["O", 0.6353, 0.2488, 0.6418], ["O", 0.4332, 0.4569, 0.7854], ["O", 0.5529, 0.5001, 0.5758], ["Hf", 0.3123, 0.5863, 0.8038], ["Hf", 0.7776, 0.0491, 0.6848], ["Hf", 0.5922, 0.8586, 0.7352], ["O", 0.552, 0.4282, 0.8712], ["O", 0.2684, 0.0172, 0.9446], ["O", 0.0772, 0.5493, 0.8761], ["O", 0.3413, 0.5003, 0.8625], ["O", 0.7152, 0.2473, 0.9119], ["Hf", 0.0759, 0.816, 0.7049], ["O", 0.1412, 0.6474, 0.6967], ["O", 0.874, 0.7217, 0.8289], ["O", 0.4761, 0.3669, 0.6959], ["O", 0.918, 0.9986, 0.81], ["O", 0.6603, 0.995, 0.5721], ["O", 0.9235, 0.4588, 0.7711], ["Hf", 0.3664, 0.8888, 0.533], ["O", 0.7552, 0.5308, 0.8387], ["O", 0.8641, 0.8815, 0.9889], ["B", 0.4257, 0.4101, 0.8687], ["Hf", 0.8487, 0.3649, 0.5278], ["O", 0.7852, 0.4471, 0.6182], ["O", 0.693, 0.4838, 0.6945], ["O", 0.134, 0.5579, 0.7897], ["O", 0.9354, 0.41, 0.4741], ["O", 0.013, 0.6444, 0.5568], ["O", 0.4713, 0.1963, 0.9439], ["Hf", 0.2924, 0.3269, 0.6639], ["Hf", 0.529, 0.5264, 0.7325], ["O", 0.9752, 0.3183, 0.9622], ["Hf", 0.5989, 0.8532, 0.6033], ["O", 0.754, 0.8835, 0.6477], ["O", 0.6486, 0.4049, 0.7703], ["O", 0.3498, 0.3498, 0.4616], ["Hf", 0.1414, 0.6952, 0.9085], ["O", 0.2536, 0.4622, 0.5497], ["B", 0.1142, 0.9674, 0.533], ["O", 0.1759, 0.5122, 0.9523], ["O", 0.9168, 0.391, 0.8724], ["O", 0.1827, 0.2533, 0.9008], ["O", 0.1414, 0.2592, 0.639], ["O", 0.1542, 0.1599, 0.4572], ["O", 0.4027, 0.2842, 0.8587], ["O", 0.7475, 0.9602, 0.7404], ["O", 0.7124, 0.7091, 0.5874], ["Hf", 0.5886, 0.438, 0.6367], ["O", 0.5084, 0.8241, 0.9596], ["O", 0.4279, 0.9353, 0.7429], ["O", 0.4974, 0.9961, 0.5039], ["Hf", 0.3203, 0.1309, 0.8952], ["O", 0.2604, 0.5052, 0.6451], ["O", 0.421, 0.944, 0.6], ["O", 0.5849, 0.7129, 0.8729], ["Hf", 0.8679, 0.6023, 0.5986], ["O", 0.7539, 0.2408, 0.4913], ["Hf", 0.3906, 0.9646, 0.664], ["Hf", 0.0731, 0.3851, 0.9142], ["Hf", 0.0041, 0.8444, 0.8063], ["Hf", 0.7954, 0.379, 0.7307], ["O", 0.2119, 0.3811, 0.7207], ["O", 0.3855, 0.873, 0.4594], ["O", 0.7359, 0.204, 0.7203], ["O", 0.0712, 0.6184, 0.4669], ["O", 0.7276, 0.9862, 0.8767], ["O", 0.361, 0.3783, 0.9811], ["Hf", 0.6289, 0.0929, 0.9168], ["Hf", 0.3297, 0.6684, 0.6687], ["O", 0.6842, 0.0403, 0.9725], ["O", 0.281, 0.7105, 0.6055], ["O", 0.8414, 0.1811, 0.6359], ["O", 0.3105, 0.7364, 0.9153], ["O", 0.1524, 0.8925, 0.7631], ["O", 0.7906, 0.5367, 0.5377], ["Hf", 0.7408, 0.0245, 0.8161], ["O", 0.6228, 0.1038, 0.4558], ["O", 0.8633, 0.792, 0.4801], ["O", 0.4757, 0.0044, 0.8889], ["O", 0.3715, 0.1468, 0.6779], ["O", 0.6204, 0.6321, 0.9895], ["O", 0.0273, 0.7403, 0.9542], ["O", 0.7291, 0.2425, 0.5711], ["O", 0.2301, 0.7698, 0.4999], ["Hf", 0.1725, 0.5731, 0.5893], ["O", 0.0626, 0.8812, 0.5585], ["O", 0.0221, 0.5087, 0.6237], ["O", 0.5042, 0.814, 0.6687], ["O", 0.1099, 0.1329, 0.9895], ["O", 0.6804, 0.194, 0.8237], ["O", 0.2304, 0.011, 0.5364], ["O", 0.2822, 0.041, 0.8389], ["Hf", 0.7344, 0.4126, 0.8936], ["O", 0.4956, 0.5795, 0.6656], ["Hf", 0.6259, 0.1266, 0.5274], ["Hf", 0.081, 0.494, 0.7286], ["Hf", 0.9424, 0.5366, 0.8299], ["O", 0.2504, 0.8579, 0.6788], ["O", 0.5887, 0.0259, 0.6814], ["Hf", 0.5393, 0.2998, 0.809], ["O", 0.4831, 0.1812, 0.7657], ["O", 0.767, 0.4948, 0.9483], ["O", 0.9802, 0.3181, 0.5648], ["O", 0.3602, 0.763, 0.8209], ["O", 0.4216, 0.3467, 0.6138], ["O", 0.0432, 0.9788, 0.4934], ["O", 0.954, 0.3808, 0.6948], ["B", 0.7347, 0.2257, 0.6153], ["Hf", 0.0271, 0.7607, 0.5065], ["O", 0.1103, 0.7985, 0.8555], ["Hf", 0.3112, 0.9196, 0.7942], ["Hf", 0.4592, 0.8202, 0.8991], ["O", 0.5004, 0.4957, 0.4976], ["O", 0.9261, 0.7389, 0.6459], ["O", 0.509, 0.7676, 0.5502], ["O", 0.3694, 0.6357, 0.7374]]}, "definitions": "The barrier for holes is the channel's valence edge less the insulator's, and that for electrons is the insulator's conduction edge less the channel's. By our own rule, the glass's valence edge passes over one filled level for every 20 anions, which in oxides usually puts it 0.2 to 0.7 eV under the highest, and with nitrogen can put it further. Its conduction edge passes over up to as many empty levels that are spread over fewer than ten atoms.", "run_times": ["r²SCAN and HSE06 on the channel's crystal in our DFT code (8 atoms): 26 s on 16 vCPUs (Intel Xeon).", "melt, quench and vibrations of the glass with PET-MAD, 6 runs (103 atoms): 1,745 to 2,161 s each on 4 vCPUs (AMD EPYC).", "r²SCAN relaxation of the glass in our DFT code, 6 runs (103 atoms): 133 to 695 s each on 16 vCPUs (AMD EPYC, Intel Xeon).", "levels of the glass in our DFT code, once with HSE06 and twice with dielectric-dependent PBE0, 6 runs (103 atoms): 471 to 980 s each on 16 vCPUs (AMD EPYC).", "melt and quench of the insulator on the channel with PET-MAD, 10 runs (216 atoms): 718 to 1,140 s each on 16 vCPUs (Intel Xeon).", "r²SCAN relaxation of the stack in our DFT code, 10 runs (216 atoms): 165 to 324 s each on 16 vCPUs (AMD EPYC, Intel Xeon)."]}